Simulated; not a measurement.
{"formula": "BaRu4Ge4", "space_group": "I4/m", "property": "electric field gradients and quadrupole couplings", "method": {"name": "r²SCAN", "program": "dft", "known_error": "In our tests on 74 crystals, 83 quadrupole couplings of various elements lay typically 10% from the measured ones, and within 25% four times in five, though small ones can be far off."}, "notes": ["The gradients are for atoms at rest. Vzz is the tensor's principal value of largest size. A coupling is the size of eQVzz/h, for the isotope's tabulated quadrupole moment Q (Stone, IAEA, INDC(NDS)-0833, 2021)."], "caution": "Some of these results are doubtful; see the notes after them.", "structure": {"cell": {"a": 8.675, "c": 4.398}, "sites": [["Ba", "2a", 0, 0, 0], ["Ru", "8h", 0.1183, 0.4007, 0], ["Ge", "8h", 0.2187, 0.6607, 0]], "relaxed_in": "r²SCAN", "starting_structure": "a calculated one from the Alexandria database"}, "values": {"sites": {"Ba": {"Vzz_1e21_V_per_m2": 11.1, "asymmetry": 0.0, "Vzz_axis": "along c", "isotope": "137Ba", "quadrupole_coupling_size_MHz": 63.5, "highest_NQR_line_MHz": 31.7}, "Ru": {"Vzz_1e21_V_per_m2": 5.82, "asymmetry": 0.12, "isotope": "101Ru", "quadrupole_coupling_size_MHz": 64.8, "highest_NQR_line_MHz": 19.4}, "Ge": {"Vzz_1e21_V_per_m2": 13.0, "asymmetry": 0.53, "isotope": "73Ge", "quadrupole_coupling_size_MHz": 61.6, "highest_NQR_line_MHz": 10.0}}}, "ground_state": {"method": "r²SCAN", "program": "dft", "energy_above_hull_meV_per_atom": 78, "magnetic_order": "none"}, "notes_on_the_results": {"notes": ["At Ru and Ge, a coarser mesh of k-points may change the gradient by up to a quarter, or by 0.04 × 10²¹ V/m² where it is small."]}, "run_times": {"this_property": ["r²SCAN single point with electric field gradients, 2 runs (9 atoms): 10 s (1,215 k-points) and 31 s (2,560 k-points) on 16 vCPUs (Intel Xeon)."]}}